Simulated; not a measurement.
{"formula": "Rb2CdThSe4", "space_group": "P2/m", "property": "orbital make-up of the electronic states", "method": {"name": "r²SCAN+rVV10, with Löwdin's projections of the states", "program": "our DFT code", "known_error": "In our tests on 61 crystals, our DFT code and VASP agreed within 0.05 eV on a centre and 1 point on a share nine times in ten, but another choice of orbitals often changes a share by 10 to 60% of itself, and typically moves a centre by 0.1 eV, or by 0.3 for an early metal's d and 0.7 for a metal's p."}, "notes": ["Our DFT code projects the states on free atoms' orbitals, made orthogonal by Löwdin's method, and our own script averages over energy, so counts and shares are approximate.", "A shell's centre is the mean energy of the middle 80% of its filled states, over all its element's atoms, and its marks are the means around their 10% and 90% points. Its count includes its share of the bonds, so a formally empty shell has one too.", "In our tests against measurement (in arXiv:1505.05245 and arXiv:2007.11150), r²SCAN put the d states of Zn and Cd 1.6 to 3.2 eV too high.", "Energies are from the valence-band top, and states are counted down to −12 eV, or −17 for Rb 4p, Cd 4d, Th 6d and Se 4p. A shell may have gaps between its marks, so its centre is a mean and needn't be a level. Weight in a distant band can pull a mark far out, and the centre too.", "The shares of the highest filled and the lowest empty state are means over any states that are degenerate with them. Those within 0.3 eV can differ, since a flatter band nearby can outweigh that state.", "In reality the 5f states of Th are much changed by spin–orbit coupling and by correlation, which are left out, so their figures are only a rough guide.", "The rest of the states lies in shells that aren't named, such as most elements' outer s, or in no orbital, as between the atoms. At the lowest empty state it is so large that the named shells are a poor description. Most metals' empty p shells aren't projected on, so their neighbours' counts and shares take in part of that weight.", "The d shell of Th is wide enough to take in part of the neighbours' states, so its weight in the filled states can be too high.", "The f shell of Th is empty in the free atom, so its count is mixed in from other states, and its weight in the filled states depends much on the projection.", "r²SCAN puts the empty f levels of Th too low, so their share of the lowest empty states can be too high.", "These states are calculated without spin–orbit coupling, which would split Rb 4p, Se 4p, Th 5f and Th 6d.", "The remaining notes are on the crystal's structure and ground state.", "The gap in r²SCAN+rVV10 is typically 20 to 30% too narrow, by our tests."], "structure": {"cell": {"a": 7.281, "b": 4.284, "c": 8.358, "beta": 108.44}, "sites": [["Rb", "1a", 0, 0, 0], ["Rb", "1e", 0.5, 0.5, 0], ["Cd", "1f", 0, 0.5, 0.5], ["Th", "1g", 0.5, 0, 0.5], ["Se", "2m", 0.2275, 0, 0.6916], ["Se", "2n", 0.2721, 0.5, 0.2925]], "relaxed_in": "r²SCAN+rVV10", "starting_structure": "a calculated one from the Alexandria database"}, "values": {"filled_shells": {"Rb 4p": {"electrons_per_atom": 6.0, "centre_eV": -10.66, "lower_mark_eV": -11.1, "upper_mark_eV": -10.4}, "Cd 4d": {"electrons_per_atom": 10.0, "centre_eV": -7.73, "lower_mark_eV": -7.8, "upper_mark_eV": -7.6}, "Th 6d": {"electrons_per_atom": 2.2, "centre_eV": null, "lower_mark_eV": null, "upper_mark_eV": -1.2}, "Th 5f": {"electrons_per_atom": 0.6, "centre_eV": -1.14, "lower_mark_eV": -3.9, "upper_mark_eV": -0.5}, "Se 4p": {"electrons_per_atom": 4.9, "centre_eV": -1.58, "lower_mark_eV": -3.0, "upper_mark_eV": -0.5}}, "shares_within_0.3_eV_of_the_valence_band_top_percent": {"Se 4p": 89, "Th 5f": 3, "Th 6d": 3, "Cd 4d": 2, "the rest": 3}, "shares_within_0.3_eV_of_the_conduction_band_bottom_percent": {"Th 6d": 60, "Se 4p": 8, "Th 5f": 4, "the rest": 29}, "shares_of_the_highest_filled_state_percent": {"Se 4p": 92, "Th 5f": 4, "Cd 4d": 3, "the rest": 1}, "shares_of_the_lowest_empty_state_percent": {"Th 6d": 31, "Se 4p": 5, "the rest": 64}}, "ground_state": {"method": "r²SCAN+rVV10", "program": "our DFT code", "energy_above_hull_meV_per_atom": 40, "magnetic_order": "none"}, "notes_on_the_results": {"notes": ["Part of Th 6d lies far down, among the s bands, which pull its lower mark down to −11.8 eV, and can pull its centre too, which comes out at −3.28 eV, so neither is given as a value.", "The highest energy at which Rb 4p holds most of the states is −10.19 eV, and the next band begins 2.30 eV above that."]}, "run_times": {"this_property": ["Our DFT code, r²SCAN+rVV10 single point with density of states (8 atoms, 96 k-points, 728-point k-mesh for the density of states): 33 s on 16 vCPUs (Intel Xeon)."]}}